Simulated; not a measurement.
{"film": "Al3Sc", "face": "Al₃Sc(111)", "precursor": "ScI3", "co_reactants": ["Al(CH3)2Cl", "H2"], "about": "A calculated cycle of thermal atomic layer deposition (ALD), in growth on one face of the film itself, so it says nothing of nucleation on another material. Its values are calculated, and use a measurement only where they say so. The precursor and the process may never have been tried, and volatility wasn't calculated. * marks an adsorbed species, (g) a gas and (s) a solid. Formulas show which atoms are joined, and no multiple bonds.", "caveat": "In rev-vdW-DF2's tests of this slab with Cl, CO and an adatom, a finer k-mesh than the energies' moved an energy of adsorption by up to 0.03 eV (2.3%), a wider cell (where the site was the same) by 0.04 eV (2.8%), and more held layers by 0.11 eV (7.6%), where the percentages are of those energies' mean size.", "series": ["Thermal ALD on Al₃Sc(111) with Al(CH3)2Cl and then H2, in which the metal's precursor changes", "Thermal ALD on Al₃Sc(111) from ScI3, in which the co-reactant changes", "Thermal ALD from ScI3 and Al(CH3)2Cl and then H2, in which the film or its face changes"], "conditions": "ScI3 at 10 Pa for 2 s, then Al(CH3)2Cl at 100 Pa for 10 s, then H2 at 100 Pa for 10 s, each followed by 5 s in vacuum. Single ScI3 units are in equilibrium with larger molecules, which are taken to land as such units with no barrier. Single Al(CH3)2Cl units are in equilibrium with larger molecules, which are taken to land as such units with no barrier.", "method": {"slab": "The slab was cut from the crystal at rev-vdW-DF2's lattice (a = 4.094 Å), and is 7.3 Å thick, with its lowest 50% of atoms held and Al and Sc outermost. In rev-vdW-DF2 it had the lowest surface energy of 9 endings of 5 low-index faces that aren't polar, each in its smallest cell, at chemical potentials midway between those of the film's equilibria with its two neighbouring solids.", "dft": "Plane-wave PAW DFT in our DFT code. Each adsorbed fragment and each step was calculated alone on a slab about 11 to 14 Å wide. Learned potentials proposed poses and paths, and rev-vdW-DF2 gave the structures and the adsorbates' harmonic vibrations. r²SCAN+rVV10, optB88-vdW and RPBE are single points on those. optB88-vdW is close kin to rev-vdW-DF2, so their agreement shows little. RPBE has no dispersion, and can leave a molecule unbound on those structures, which acts as a false barrier to its landing, so its kinetics means little for bulky precursors.", "network": "The steps were listed by rule: the loss of each ligand, the scissions of small fragments, chosen transfers of H and of ligands, and the ways to volatile products. A step outside that list may be faster. A metal complex or silane that any of our cycles doses is taken only in the pose in which it lands, even where a step makes it on the face. Some have a form that is lower by 0.2 to about 2 eV, so such a step can be far too slow. No step here joins C* to C2*, which can matter. The co-reactant by itself runs on all this cycle's steps, which depend on the precursor's ligands, so its own deposit, and whether growth counts as self-limited, can differ greatly between cycles on one face.", "rates": "Harmonic transition-state theory, on the adsorbates' own modes less a saddle's lowest, with those under 50 cm⁻¹ raised to that, and ideal gases with their full entropy. There's no tunnelling, and equivalent paths count once. Diffusion and a molecule's landing in its adsorbed state are assumed to have no barrier. An atom joins or leaves a solid, with no barrier, as a bare adatom. On a flat face a lone one usually lies well above the solid, so the last ligand may leave more easily at a real step or island. A metal atom can also do so with one of the face's O, as at a kink, and in a further run with one halogen. Either can give etching, which may or may not be real. Where DFT's layers of a compound film's own elements, or of Al or Zn, gather into islands, atoms also pass straight between those and the solids, which can speed etching as well as growth, though a step's values are a lone adatom's. Other atoms first have to leave theirs.", "simulation": "Our own mean-field rate equations, with 15 sites a nm² and nothing fitted to measurements, ran from the clean face for up to 100 cycles. Residues can go on building up for thousands, so even a growth that isn't marked as still changing may later fall, or stop. By-products never return, one with a metal, Si or B but no C or H leaves no faster than its vapour pressure in that functional allows (where it isn't also a reactant, and the calculated solids and 100 Pa of O2 can make it up; RPBE's is often many powers of ten above the others', and can give false etching), and the face keeps its structure. In a cycle, residues stay on top and block the face, and a solid that their chemical potentials favour is only noted. The precursor was also run by itself, on the steps that all its cycles on this face share, and once more with its metal's carbides, nitrides, oxides and phosphides free to grow and one atomic layer of the film within reach. Any carbon of its own can also become graphite, with no barrier, in a third such run, and in no other. In those three its own O, and its N except on a nitride, are crowded as its other fragments are. No other solid has a surface of its own, so the model can miss the growth of an oxide that ends a real window. The cycles ended sooner only where they repeated exactly, or were very slow to integrate. Any others are marked as still changing if their deposit varied by over 5% plus 0.005 atoms a nm² in the last 30, unless they swing. A swing's mean can depend on the time steps. The metal and each calculated compound of the film's two elements can grow, with no barrier to nucleation or to mixing, though a bare metal atom reaches a compound only through its pure solid, and one atomic layer of the earlier film can react in each cycle, or in the whole of a reactant's run by itself. Many windows rest on that depth. Bare foreign adatoms that are under 1e-20 a site name no solid, unless the face also holds islands of them, or bare carbon chains.", "crowding": "A fragment's binding weakens as in DFT's layers of it, or of one with the same two or more atoms other than H, and steeply beyond the densest, which a small cell can make too sharp for a large ligand. Any other, and NH3, is raised by the layer's spreading pressure times its van der Waals footprint, and if it's volatile by at most its binding. Any attraction in DFT's layers is left out, unless single atoms gather into islands. A gas with a calculated vapour pressure counts as volatile above 1e-4 Pa, a sharp switch that can itself start or stop the growth. Only this cycle's own layers lend their curves, so another cycle on this face may crowd the same fragment differently. A molecule that may lie on top of the layer takes almost no room, so one that evaporates slowly can pile up past a layer. A metal complex's saddle is raised as its reactants are, and any other by the mean of its two sides. There are no hydrogen bonds between unlike species, so NH3 and H2O are hindered too much. In 5678 of our rev-vdW-DF2 calculations of a fragment or a saddle in a layer of another, made after this rule was chosen, the mean rise was 0.52 eV, and 0.80 eV by this rule, whose mean error was 0.50 eV (77% of the rises' mean size). 40% of those layers were of O, CO, Cl or F, and 75% on pure metals. A full layer can jam, since a step's products need their whole size in it, which can give a false lack of growth. Growth can be very sensitive to those sizes: making one residue 7% smaller cut one cycle's a hundredfold, and giving fragments that differ only in H their own sizes, in place of one, moved some onsets by over 200 K, in several functionals alike. The model also assumes that H crowds only H, that bare metal atoms crowd only each other, that a co-reactant's own O, N, halogen, Si, B, Al or Zn species crowd only each other (but for O beside a halide or oxide precursor), and that all the rest crowd each other. In DFT's layers those groups do crowd each other. The assumption stands in for a real layer's defects and for reactions on top of it, so the groups' amounts can add up to more than a real face holds. One further run has a single group."}, "checks_against_measurements": ["This model missed our pass mark against published processes (70% of each outcome right, and temperatures within 50 K, better than guessing their median and 75% in order). So did an earlier version, whose cases guided its changes. It ran at its own doses, on flat faces, and is fitted to no case, but wasn't built blind to any. Growth counted, self-limited or not, at any temperature that the paper tried, unless one foreign solid stayed favoured. The figures are rev-vdW-DF2's. Its new cases are too few for a pass. Of 6 processes that grew the metal, it grew it in 3, but all of those are just old cases with one more dose. In 6 that grew an oxide or a nitride, it grew no metal, but nothing else either. For 7 precursors, its temperatures of decomposition were a mean 219 K from the published ones (42% of the absolute temperature; +162 K with its sign), or 120 K (23%; +40 K) if their carbon can become graphite, against 85 K for guessing their median. Many of the published ones are only upper bounds, and one is disputed. On the old cases, which are no test of the changes, it grew the metal in 19 of the 24 that did (RPBE in 4, and rev-vdW-DF2 in 2 if every adsorbate crowds every other), and wrongly in 3 of the 11 that didn't. It was off by 78 K (16%; +58 K) in 18 lowest reported temperatures of growth, against 47 K for guessing, and by 267 K (50%; +255 K) in 8 of decomposition, or 126 K (24%; +37 K) with graphite, against 86 K. Temperatures outside 50 to 650 °C count as those ends, and without graphite 9 of the 15 precursors didn't decompose below 650 °C. Most of the processes that grew the metal burn the ligands of Ru, Rh or Ir, and none confirms the model's growth from a chloride, or of a silicide or an aluminide.", "Every one was too far uphill in every method, so the methods' spread doesn't show this error. VASP repeated three of them in all but RPBE, and was a further 0.05 to 0.36 eV uphill (2% to 13% of the error). In rev-vdW-DF2, 93 differences between them of over 0.3 eV (5.1 on average) were 15% off, and 95% had the right sign. So rev-vdW-DF2 missed our pass mark (0.5 eV and 15%). For 3 that burn two precursors' ligands, the mean absolute error was 5.53 eV (8.9% of the mean size) in rev-vdW-DF2, 4.46 (7.1%) in r²SCAN+rVV10, 5.67 (9.1%) in optB88-vdW and 4.88 (7.8%) in RPBE. So rev-vdW-DF2 missed our pass mark (the same).", "Against 15 barriers of small molecules on Ru, Rh, Ir and NiAl, derived from measurements (three are those of functionals that match molecular beams, one of them RPBE), the mean absolute error was 0.41 eV (46% of the mean size) in rev-vdW-DF2, 0.50 (55%) in r²SCAN+rVV10, 0.35 (39%) in optB88-vdW and 0.16 (18%) in RPBE. On average rev-vdW-DF2 put the 7 from the gas 0.56 eV (77%) too low, the 5 splittings on the surface 0.29 eV (31%) too low and the 3 recombinations 0.28 eV (22%) too high. In rev-vdW-DF2, 29 differences between them of over 0.2 eV (0.87 on average) were 58% off, and 86% had the right sign. So rev-vdW-DF2 missed our pass mark (0.2 eV and 25%, with differences under 50% off and 85% right in sign). RPBE met it. Trends between faces are barely tested. No measured case had a halogen, a precursor or a large ligand, or was on Mo or a silicide.", "Against 9 binding energies of H, O and small molecules on Ru, Rh and Ir, derived from measurements, the mean absolute error was 0.33 eV (29% of the mean size) in rev-vdW-DF2, 0.49 (43%) in r²SCAN+rVV10, 0.33 (29%) in optB88-vdW and 0.29 (25%) in RPBE. In rev-vdW-DF2, all of them were too strong. RPBE's error is mostly that of NH₃ and two alkanes, which it binds too weakly or not at all. In rev-vdW-DF2, 7 differences between them of over 0.2 eV (0.61 on average) were 25% off, and 100% had the right sign. So rev-vdW-DF2 missed our pass mark (0.2 eV and 25%, with differences under 50% off and 85% right in sign). Trends between faces are barely tested. No measured case had a halogen, a precursor or a large ligand, or was on Mo or a compound."], "this_network": {"fragments": 66, "steps": {"with a saddle": 90, "with no saddle on their lowest proposed path": 9, "with an estimated top": 5, "dropped, since a fragment of theirs falls apart by itself": 2}, "layers": 12}, "how_steps_are_given": "Each functional's list is the reaction energy and the barrier (electronic, in eV), and log10 of the rate constant per second at 200, 300 and 400 °C. All are for the bare face, and count from reactants that lie apart, so crowding changes them. A rate is the constant times each reactant's coverage, and a landing's is for one site at its dose's pressure. The bonds and the prefactor are rev-vdW-DF2's, and the prefactor goes with the electronic barrier at 300 °C. The lists of fastest steps rank only scissions, chosen transfers and desorption, and not additions or most other reverse steps, which may be faster.", "cycle": {"simulation": "rev-vdW-DF2's at 250 °C", "outcome": "self-limited growth, with solid C favoured", "its last cycle's balance for each Sc atom, to two figures, without traces but with side reactions, which an endless supply of gas can make huge": "3500 [Al(CH3)2Cl]2(g) + 37000 Al(CH3)2Cl(g) + 0.54 [ScI3]2(g) + 1.5 H2(g) → Al3Sc(s) + 1.2 Al(s) + 22000 Al(CH3)3(g) + 3.4 AlH(CH3)2(g) + 3 Al(CH3)2I(g) + 22000 Al(CH3)Cl2(g) + 0.19 AlCl3(g) + 0.076 ScI3(g) + 4.2 C2H4(g) + 0.41 C2H2(g) + 9.7 CH4(g)", "route": "One closed route along that cycle's net flows, for one unit of Al3Sc. Others run beside it, so its net reaction needn't be the balance.", "net": {"reaction": "6 [Al(CH3)2Cl]2(g) + 1/2 [ScI3]2(g) + 3 H2(g) → Al3Sc(s) + 3 Al(CH3)2I(g) + 6 Al(CH3)Cl2(g) + 3/2 C2H4(g) + 9 CH4(g)", "electronic energy, and free energy at 200, 300 and 400 °C with each gas at 1 bar, in eV": {"rev-vdW-DF2": [4.14, -2.46, -3.83, -5.16], "r²SCAN+rVV10": [4.89, -1.7, -3.08, -4.41], "optB88-vdW": [5.06, -1.54, -2.91, -4.24], "RPBE": [1.82, -4.78, -6.15, -7.48]}, "agreement": "The functionals agree on the sign at 300 °C, where they differ by up to 3.24 eV, or 81% of its mean size.", "by_other_methods": {"about": "Enthalpy at 298 K, partly from measurement. The gases and the solid's free atoms are in each method, in Gaussians, with rev-vdW-DF2's vibrations. The atoms condense by their elements' measured enthalpies of sublimation (CRC Handbook, 2000), and a compound forms from its elements in rev-vdW-DF2. It has no spin–orbit coupling, whose lowering of a heavy atom would put deposition further downhill. No rate or simulation uses it. Against the tabulated enthalpies of 12 reductions of gaseous halides and oxides by H₂, the mean absolute error was 0.46 eV (20% of the mean size) in ωB97M-V, 0.55 (23%) in ωB97M(2) and 0.35 (15%) in CCSD(T). So ωB97M-V missed our pass mark (0.5 eV and 15%). On the 26 reactions by which the slabs' methods were checked, the mean absolute error was 0.72 eV (21% of the mean size) in ωB97M-V, 0.85 (25%) in ωB97M(2) and 0.32 (9.4%) in CCSD(T). On the 3 that burn ligands, the mean absolute error was 1.68 eV (2.7% of the mean size) in ωB97M-V, 1.68 (2.7%) in ωB97M(2) and 0.32 (2.1%) in CCSD(T) (on the 1 that gave a value). No scored case had Rh or Ir.", "enthalpy_at_25_°C_eV": {"CCSD(T)": 4.94, "ωB97M-V": 5.23, "ωB97M(2)": 5.0}}}, "doses": [{"dose": "ScI3", "sum": "1/2 [ScI3]2(g) → ScI3*", "steps": [{"step": "[ScI3]2(g) → 2 ScI3*", "times": "1/2", "rev-vdW-DF2": [-5.33, 0.0, 3.4, 3.4, 3.1], "r²SCAN+rVV10": [-5.44, 0.0, 3.4, 3.4, 3.3], "optB88-vdW": [-5.37, 0.0, 3.4, 3.4, 3.2], "RPBE": [-3.04, 0.0, 3.3, 1.7, 0.0]}]}, {"dose": "Al(CH3)2Cl", "sum": "6 [Al(CH3)2Cl]2(g) + ScI3* → Al3Sc(s) + 3 Al(CH3)2I(g) + 6 Al(CH3)Cl2(g) + 9 CH4(g) + 3/2 C2*", "steps": [{"step": "[Al(CH3)2Cl]2(g) → 2 Al(CH3)2Cl*", "times": "6", "rev-vdW-DF2": [-1.58, 0.0, 4.4, 2.6, 1.0], "r²SCAN+rVV10": [-1.56, 0.0, 4.7, 3.8, 2.2], "optB88-vdW": [-1.63, 0.0, 4.5, 3.0, 1.4], "RPBE": [-0.25, 0.0, -0.7, -2.5, -3.8]}, {"step": "Al(CH3)2Cl* → Al(CH3)2* + Cl*", "times": "3", "note": "Its lowest proposed path had no saddle. Any further barrier is the height of a pose on that path over the lowest one.", "rev-vdW-DF2": [-0.16, 0.09, 11.3, 11.4, 11.5], "r²SCAN+rVV10": [-0.2, 0.1, 11.2, 11.3, 11.4], "optB88-vdW": [-0.12, 0.13, 10.8, 11.0, 11.2], "RPBE": [-0.07, 0.23, 9.8, 10.2, 10.5], "log10_prefactor": 12.2}, {"step": "Al(CH3)2Cl* → Al(CH3)Cl* + CH3*", "times": "9", "rev-vdW-DF2": [-0.13, 0.44, 7.6, 8.4, 8.9], "r²SCAN+rVV10": [-0.2, 0.39, 8.2, 8.9, 9.3], "optB88-vdW": [-0.08, 0.5, 7.0, 7.9, 8.5], "RPBE": [-0.05, 0.58, 6.2, 7.2, 8.0], "bonds_at_the_saddle": "Al–C 2.36 Å", "log10_prefactor": 12.3}, {"step": "ScI3* → ScI2* + I*", "rev-vdW-DF2": [0.64, 0.69, 5.0, 6.3, 7.2], "r²SCAN+rVV10": [0.64, 0.75, 4.4, 5.8, 6.8], "optB88-vdW": [0.68, 0.71, 4.9, 6.2, 7.1], "RPBE": [0.59, 0.66, 5.3, 6.6, 7.4], "bonds_at_the_saddle": "Sc–I 4.48 Å", "log10_prefactor": 12.4}, {"step": "Al(CH3)Cl* → Al(CH3)* + Cl*", "times": "3", "rev-vdW-DF2": [0.03, 0.2, 10.8, 11.2, 11.4], "r²SCAN+rVV10": [-0.02, 0.19, 10.9, 11.2, 11.5], "optB88-vdW": [0.04, 0.2, 10.8, 11.2, 11.5], "RPBE": [0.07, 0.16, 11.2, 11.5, 11.7], "bonds_at_the_saddle": "Al–Cl 3.18 Å", "log10_prefactor": 12.9}, {"step": "Al(CH3)Cl* + Cl* → Al(CH3)Cl2*", "times": "6", "rev-vdW-DF2": [0.22, 0.27, 9.5, 10.0, 10.3], "r²SCAN+rVV10": [0.25, 0.33, 8.8, 9.4, 9.8], "optB88-vdW": [0.2, 0.26, 9.5, 10.0, 10.4], "RPBE": [0.23, 0.32, 8.9, 9.5, 9.9], "bonds_at_the_saddle": "Al–Cl 2.98 Å", "log10_prefactor": 12.3}, {"step": "Al(CH3)Cl2* → Al(CH3)Cl2(g)", "times": "6", "rev-vdW-DF2": [1.7, 1.7, -0.7, 2.3, 4.3], "r²SCAN+rVV10": [1.76, 1.76, -1.3, 1.7, 3.9], "optB88-vdW": [1.73, 1.73, -1.0, 2.0, 4.1], "RPBE": [0.78, 0.78, 9.1, 10.3, 11.2], "log10_prefactor": 17.2}, {"step": "Al(CH3)* → Al* + CH3*", "times": "3", "rev-vdW-DF2": [0.27, 1.21, 1.0, 3.1, 4.7], "r²SCAN+rVV10": [0.29, 1.36, -0.7, 1.8, 3.5], "optB88-vdW": [0.29, 1.19, 1.2, 3.3, 4.8], "RPBE": [0.53, 1.39, -0.9, 1.6, 3.3], "bonds_at_the_saddle": "Al–C 3.01 Å", "log10_prefactor": 13.8}, {"step": "CH3* → CH2* + H*", "times": "3", "rev-vdW-DF2": [-0.32, 0.99, 3.8, 5.4, 6.5], "r²SCAN+rVV10": [-0.38, 1.02, 3.5, 5.1, 6.3], "optB88-vdW": [-0.34, 1.04, 3.2, 4.9, 6.1], "RPBE": [-0.17, 1.11, 2.5, 4.3, 5.6], "bonds_at_the_saddle": "C–H 1.59 Å", "log10_prefactor": 14.1}, {"step": "CH2* → CH* + H*", "times": "3", "rev-vdW-DF2": [0.47, 1.29, 1.1, 3.2, 4.7], "r²SCAN+rVV10": [0.41, 1.38, 0.0, 2.3, 4.0], "optB88-vdW": [0.41, 1.29, 1.0, 3.2, 4.7], "RPBE": [0.58, 1.33, 0.6, 2.8, 4.4], "bonds_at_the_saddle": "C–H 1.71 Å", "log10_prefactor": 14.5}, {"step": "2 CH* → C2H2*", "times": "3/2", "rev-vdW-DF2": [-0.45, 0.61, 6.1, 7.3, 8.1], "r²SCAN+rVV10": [-0.24, 0.81, 3.9, 5.5, 6.5], "optB88-vdW": [-0.34, 0.67, 5.4, 6.7, 7.6], "RPBE": [-0.64, 0.54, 6.8, 7.9, 8.6], "bonds_at_the_saddle": "C–C 2.39 Å", "log10_prefactor": 12.6}, {"step": "C2H2* → CHC* + H*", "times": "3/2", "rev-vdW-DF2": [0.38, 1.45, -0.4, 2.0, 3.7], "r²SCAN+rVV10": [0.25, 1.52, -1.2, 1.4, 3.2], "optB88-vdW": [0.35, 1.47, -0.7, 1.8, 3.5], "RPBE": [0.59, 1.52, -1.3, 1.3, 3.1], "bonds_at_the_saddle": "C–H 1.57 Å", "log10_prefactor": 14.7}, {"step": "CHC* → C2* + H*", "times": "3/2", "rev-vdW-DF2": [-0.21, 0.88, 5.0, 6.4, 7.5], "r²SCAN+rVV10": [-0.19, 1.01, 3.7, 5.4, 6.5], "optB88-vdW": [-0.26, 0.89, 4.9, 6.4, 7.4], "RPBE": [-0.07, 0.99, 3.9, 5.5, 6.7], "bonds_at_the_saddle": "C–H 1.58 Å", "log10_prefactor": 14.2}, {"step": "ScI2* + CH3* → Sc(CH3)I2*", "times": "9", "rev-vdW-DF2": [-0.19, 0.4, 9.2, 9.8, 10.3], "r²SCAN+rVV10": [-0.16, 0.47, 8.4, 9.2, 9.8], "optB88-vdW": [-0.22, 0.4, 9.2, 9.9, 10.3], "RPBE": [-0.15, 0.47, 8.4, 9.2, 9.8], "bonds_at_the_saddle": "Sc–C 2.71 Å", "log10_prefactor": 13.3}, {"step": "Sc(CH3)I2* + H* → ScI2* + CH4*", "times": "9", "note": "Its top is the highest of several saddles.", "rev-vdW-DF2": [0.15, 0.82, 4.3, 5.9, 7.0], "r²SCAN+rVV10": [0.18, 0.89, 3.6, 5.3, 6.4], "optB88-vdW": [0.18, 0.88, 3.7, 5.4, 6.5], "RPBE": [-0.17, 0.77, 4.9, 6.3, 7.4], "bonds_at_the_saddle": "Sc–C 2.32 Å, C–H 1.60 Å", "log10_prefactor": 13.1}, {"step": "ScI2* → ScI* + I*", "rev-vdW-DF2": [0.78, 0.81, 3.8, 5.3, 6.4], "r²SCAN+rVV10": [0.83, 0.9, 2.8, 4.5, 5.7], "optB88-vdW": [0.82, 0.83, 3.7, 5.2, 6.3], "RPBE": [0.8, 0.83, 3.6, 5.2, 6.2], "bonds_at_the_saddle": "Sc–I 4.44 Å", "log10_prefactor": 12.5}, {"step": "ScI* → Sc* + I*", "note": "Its lowest proposed path had no saddle. Any further barrier is the height of a pose on that path over the lowest one.", "rev-vdW-DF2": [0.83, 0.87, 3.9, 5.6, 6.8], "r²SCAN+rVV10": [0.94, 1.0, 2.5, 4.5, 5.8], "optB88-vdW": [0.87, 0.9, 3.6, 5.4, 6.6], "RPBE": [0.92, 0.94, 3.1, 4.9, 6.2], "log10_prefactor": 13.2}, {"step": "Al(CH3)2* + I* → Al(CH3)2I*", "times": "3", "note": "Its lowest proposed path had no saddle. Any further barrier is the height of a pose on that path over the lowest one.", "rev-vdW-DF2": [0.35, 0.35, 9.3, 10.0, 10.5], "r²SCAN+rVV10": [0.41, 0.41, 8.7, 9.5, 10.1], "optB88-vdW": [0.3, 0.3, 9.8, 10.4, 10.9], "RPBE": [0.28, 0.28, 10.0, 10.5, 10.7], "log10_prefactor": 13.1}, {"step": "Al(CH3)2I* → Al(CH3)2I(g)", "times": "3", "rev-vdW-DF2": [1.56, 1.56, 1.7, 4.5, 6.3], "r²SCAN+rVV10": [1.6, 1.6, 1.2, 4.0, 6.0], "optB88-vdW": [1.6, 1.6, 1.3, 4.1, 6.0], "RPBE": [0.63, 0.63, 11.6, 12.6, 13.1], "log10_prefactor": 18.2}, {"step": "CH4* → CH4(g)", "times": "9", "rev-vdW-DF2": [0.19, 0.19, 11.5, 11.7, 11.8], "r²SCAN+rVV10": [0.2, 0.2, 11.3, 11.5, 11.7], "optB88-vdW": [0.21, 0.21, 11.3, 11.5, 11.6], "RPBE": [-0.1, 0.0, 13.0, 13.1, 13.1], "log10_prefactor": 13.3}, {"step": "Sc* → Sc(s)", "reaction_energy_eV": {"rev-vdW-DF2": -0.43, "r²SCAN+rVV10": -0.4, "optB88-vdW": -0.45, "RPBE": -0.41}}, {"step": "1/3 Sc(s) + Al* → 1/3 Al3Sc(s)", "times": "3", "reaction_energy_eV": {"rev-vdW-DF2": -0.69, "r²SCAN+rVV10": -0.7, "optB88-vdW": -0.63, "RPBE": -0.69}}]}, {"dose": "H2", "sum": "3 H2(g) + 3/2 C2* → 3/2 C2H4(g)", "steps": [{"step": "H2(g) → H2*", "times": "3", "rev-vdW-DF2": [-0.28, 0.0, 5.8, 5.7, 5.7], "r²SCAN+rVV10": [-0.3, 0.0, 5.8, 5.7, 5.7], "optB88-vdW": [-0.27, 0.0, 5.8, 5.7, 5.7], "RPBE": [-0.09, 0.0, 4.9, 5.0, 5.1]}, {"step": "H2* → 2 H*", "times": "3", "note": "Its top is the highest of several saddles.", "rev-vdW-DF2": [-0.59, 0.46, 8.2, 8.9, 9.3], "r²SCAN+rVV10": [-0.71, 0.43, 8.6, 9.2, 9.6], "optB88-vdW": [-0.6, 0.5, 7.8, 8.5, 9.1], "RPBE": [-0.52, 0.52, 7.7, 8.4, 8.9], "bonds_at_the_saddle": "H–H 1.01 Å", "log10_prefactor": 12.9}, {"step": "C2* + H* → CHC*", "times": "3/2", "rev-vdW-DF2": [0.21, 1.09, 1.6, 3.6, 5.0], "r²SCAN+rVV10": [0.19, 1.19, 0.6, 2.8, 4.3], "optB88-vdW": [0.26, 1.14, 1.1, 3.2, 4.7], "RPBE": [0.07, 1.06, 1.9, 3.9, 5.3], "bonds_at_the_saddle": "C–H 1.58 Å", "log10_prefactor": 13.2}, {"step": "CHC* + H* → CH2C*", "times": "3/2", "rev-vdW-DF2": [-0.2, 0.81, 4.9, 6.5, 7.6], "r²SCAN+rVV10": [-0.03, 0.98, 3.1, 5.0, 6.3], "optB88-vdW": [-0.19, 0.87, 4.3, 5.9, 7.1], "RPBE": [-0.46, 0.67, 6.5, 7.8, 8.7], "bonds_at_the_saddle": "C–H 1.57 Å", "log10_prefactor": 13.6}, {"step": "CH2C* + H* → CH3C*", "times": "3/2", "rev-vdW-DF2": [0.08, 0.71, 5.3, 6.6, 7.6], "r²SCAN+rVV10": [0.12, 0.8, 4.3, 5.8, 6.9], "optB88-vdW": [0.1, 0.75, 4.8, 6.2, 7.2], "RPBE": [0.05, 0.75, 4.9, 6.3, 7.2], "bonds_at_the_saddle": "C–H 1.71 Å", "log10_prefactor": 12.9}, {"step": "CH3C* + H* → CH3CH*", "times": "3/2", "rev-vdW-DF2": [-0.52, 0.75, 5.8, 7.2, 8.2], "r²SCAN+rVV10": [-0.6, 0.81, 5.1, 6.7, 7.8], "optB88-vdW": [-0.47, 0.8, 5.2, 6.7, 7.8], "RPBE": [-0.62, 0.66, 6.8, 8.0, 8.9], "bonds_at_the_saddle": "C–H 1.71 Å", "log10_prefactor": 13.8}, {"step": "CH3CH* → CH2CH* + H*", "times": "3/2", "rev-vdW-DF2": [0.54, 1.08, 3.3, 5.0, 6.2], "r²SCAN+rVV10": [0.58, 1.16, 2.4, 4.3, 5.6], "optB88-vdW": [0.53, 1.11, 3.0, 4.7, 6.0], "RPBE": [0.71, 1.17, 2.3, 4.2, 5.6], "bonds_at_the_saddle": "C–H 1.71 Å", "log10_prefactor": 14.5}, {"step": "CH2CH* + H* → C2H4*", "times": "3/2", "rev-vdW-DF2": [-0.2, 0.81, 4.3, 5.8, 6.9], "r²SCAN+rVV10": [-0.21, 0.88, 3.6, 5.2, 6.4], "optB88-vdW": [-0.18, 0.85, 3.9, 5.5, 6.6], "RPBE": [-0.33, 0.76, 4.8, 6.3, 7.3], "bonds_at_the_saddle": "C–H 1.74 Å", "log10_prefactor": 13.0}, {"step": "C2H4* → C2H4(g)", "times": "3/2", "rev-vdW-DF2": [0.99, 0.99, 6.5, 8.3, 9.5], "r²SCAN+rVV10": [1.14, 1.14, 4.9, 6.9, 8.3], "optB88-vdW": [0.96, 0.96, 6.8, 8.5, 9.7], "RPBE": [0.26, 0.26, 13.0, 13.1, 13.1], "log10_prefactor": 17.0}]}]}, "competing_reactions": {"fastest_steps_of_each_reactant_and_ligand": {"ScI3*": [{"step": "ScI3* → ScI2* + I*", "values": "as above"}, {"step": "Al(CH3)2* + ScI3* → Al(CH3)2I* + ScI2*", "note": "Its top is the highest of several saddles.", "rev-vdW-DF2": [0.99, 0.99, 2.6, 4.6, 5.9], "r²SCAN+rVV10": [1.05, 1.05, 2.0, 4.0, 5.5], "optB88-vdW": [0.98, 0.98, 2.7, 4.6, 6.0], "RPBE": [0.87, 0.87, 3.9, 5.6, 6.6], "bonds_at_the_saddle": "Sc–I 3.78 Å, Al–I 2.75 Å", "log10_prefactor": 13.2}, {"step": "ScI3* + Al* → ScI2* + AlI*", "rev-vdW-DF2": [0.89, 0.92, 2.5, 4.2, 5.4], "r²SCAN+rVV10": [0.83, 0.88, 3.0, 4.6, 5.7], "optB88-vdW": [0.92, 0.95, 2.2, 4.0, 5.2], "RPBE": [0.51, 0.64, 5.5, 6.7, 7.5], "bonds_at_the_saddle": "Sc–I 4.82 Å, I–Al 2.56 Å", "log10_prefactor": 12.3}, {"step": "ScI3* → ScI3(g)", "rev-vdW-DF2": [3.6, 3.6, -19.7, -13.2, -8.7], "r²SCAN+rVV10": [3.71, 3.71, -20.9, -14.2, -9.6], "optB88-vdW": [3.65, 3.65, -20.2, -13.7, -9.1], "RPBE": [2.21, 2.21, -4.9, -1.0, 1.7], "log10_prefactor": 18.4}], "Al(CH3)2Cl*": [{"step": "Al(CH3)2Cl* → Al(CH3)2* + Cl*", "values": "as above"}, {"step": "Al(CH3)2Cl* → Al(CH3)Cl* + CH3*", "values": "as above"}, {"step": "Al(CH3)2Cl* → Al(CH3)2Cl(g)", "rev-vdW-DF2": [1.43, 1.43, 2.8, 5.3, 7.0], "r²SCAN+rVV10": [1.5, 1.5, 2.1, 4.7, 6.5], "optB88-vdW": [1.48, 1.48, 2.3, 4.9, 6.6], "RPBE": [0.59, 0.59, 11.8, 12.7, 13.1], "log10_prefactor": 17.9}], "H2*": [{"step": "H2* → H2(g)", "rev-vdW-DF2": [0.28, 0.28, 11.8, 12.1, 12.3], "r²SCAN+rVV10": [0.3, 0.3, 11.5, 11.9, 12.2], "optB88-vdW": [0.27, 0.27, 11.9, 12.2, 12.4], "RPBE": [0.09, 0.09, 13.0, 13.1, 13.1], "log10_prefactor": 14.6}, {"step": "H2* → 2 H*", "values": "as above"}, {"step": "H2* + I* → HI* + H*", "rev-vdW-DF2": [1.25, -3.0, -0.3, 1.6], "r²SCAN+rVV10": [1.27, 1.62, -3.4, -0.7, 1.3], "optB88-vdW": [1.25, 1.6, -3.3, -0.6, 1.4], "RPBE": [1.16, 1.54, -2.6, 0.0, 1.9], "bonds_at_the_saddle": "H–H 1.43 Å, H–I 1.75 Å", "log10_prefactor": 13.5}], "CH3*": [{"step": "CH3* → CH2* + H*", "values": "as above"}, {"step": "CH3* → CH3(g)", "rev-vdW-DF2": [2.17, 2.17, -5.7, -1.9, 0.8], "r²SCAN+rVV10": [2.07, 2.07, -4.6, -1.0, 1.6], "optB88-vdW": [2.15, 2.15, -5.4, -1.6, 1.0], "RPBE": [1.66, 1.66, -0.2, 2.7, 4.6], "log10_prefactor": 17.2}]}, "the_precursor_alone": {"about": "One dose and purge of the precursor on the clean face at 400 °C, in rev-vdW-DF2's simulation.", "gases_given_off_less_taken_up_per_nm2": {"ScI3(g)": -0.81, "[ScI3]2(g)": -0.71, "AlI(g)": 0.051}, "left_on_each_nm2": {"ScI3*": 2.2, "Al*": 0.24}, "one_of_its_routes": "ScI3(g) → ScI3*", "steps": [{"step": "ScI3(g) → ScI3*", "rev-vdW-DF2": [-3.6, 0.0, 0.7, 2.2, 3.2], "r²SCAN+rVV10": [-3.71, 0.0, 0.0, 1.7, 2.9], "optB88-vdW": [-3.65, 0.0, 0.3, 2.0, 3.0], "RPBE": [-2.21, 0.0, 3.1, 3.5, 3.5]}]}, "by_thermodynamics": {"about": "Each reactant's most favourable overall reaction by itself or with the film, whatever its rate, among the calculated solids and this network's gases, by rev-vdW-DF2's free energy at 300 °C.", "ScI3": {"reaction": "[ScI3]2(g) → 2 ScI3(s)", "electronic energy, and free energy at 200, 300 and 400 °C with each gas at 1 bar, in eV": {"rev-vdW-DF2": [-2.71, -1.58, -1.35, -1.13], "r²SCAN+rVV10": [-3.03, -1.89, -1.67, -1.45], "optB88-vdW": [-3.09, -1.95, -1.73, -1.51], "RPBE": [-0.22, 0.92, 1.15, 1.37]}, "agreement": "The functionals disagree on the sign at 300 °C, where they differ by up to 2.88 eV, or 195% of its mean size."}, "Al(CH3)2Cl": {"reaction": "5/9 Al3Sc(s) + Al(CH3)2Cl(g) → 2/3 Al4C3(s) + 1/3 ScCl3(s) + 2/9 ScH2(s) + 25/9 H2(g)", "electronic energy, and free energy at 200, 300 and 400 °C with each gas at 1 bar, in eV": {"rev-vdW-DF2": [-0.65, -1.58, -1.67, -1.76], "r²SCAN+rVV10": [-0.77, -1.71, -1.79, -1.89], "optB88-vdW": [-0.96, -1.89, -1.98, -2.07], "RPBE": [0.68, -0.25, -0.34, -0.44]}, "agreement": "The functionals agree on the sign at 300 °C, where they differ by up to 1.64 eV, or 113% of its mean size."}, "H2": "none"}, "decomposition_in_the_gas": {"method": "Single points in Gaussian bases in our DFT code, on PBE0-D3(BJ) structures, for the single steps that a search with the learned potential OrbMol-v2 found likeliest. Saddles have transition-state theory's rates, and bonds that break without one a ceiling, from rejoining at every collision. The rates are for 10 Pa of the vapour in 100 Pa of N2, and are forward ones alone, so less is lost where the products rejoin. Surfaces, chains and routes of several steps aren't counted, and can be far faster. Against 5 measured rates of silanes' and aluminium alkyls' eliminations at high pressure, the rates were off by a mean factor of 18.1 in ωB97M-V, 19.8 in PBE0-D3(BJ) and 86.0 in r²SCAN-D4. As free-energy barriers, in ωB97M-V, 8 differences between them of over 0.2 eV (0.68 on average) were 29% off, and 100% had the right sign. So ωB97M-V missed our pass mark (tenfold, with differences under 50% off and 85% right in sign). No transition metal's rate was checked, nor the slowing at low pressure. These rates aren't in the simulation.", "ScI3": {"no_result": "It isn't given here."}, "Al(CH3)2Cl": {"fastest_at_400_°C": "Al(CH3)2Cl → Al(CH3)Cl + CH3", "doubts": ["Some of these results are doubtful; see the notes after them."], "log10 of a ceiling on the calculated channels' forward rate per second at 200, 300 and 400 °C": {"ωB97M-V": [-21.8, -14.8, -9.9], "PBE0-D3(BJ)": [-19.4, -12.7, -8.2], "r²SCAN-D4": [-18.0, -11.5, -7.2], "ωB97M(2)": [-21.3, -14.4, -9.6], "CCSD(T)": [-20.6, -13.8, -9.1]}, "notes_on_the_results": {"doubts": ["The splitting of Al2(CH3)4Cl2 isn't counted as decomposition. In ωB97M-V, 0.942% of the formula units in 10 Pa are single Al(CH3)2Cl at 100 °C, and 100% at 400 °C. The total lacks their reactions with each other, and the oligomers' own channels."]}}, "H2": {"fastest_at_400_°C": "H2 → 2 H", "log10 of a ceiling on the calculated channels' forward rate per second at 200, 300 and 400 °C": {"ωB97M-V": [-39.8, -31.6, -25.8], "PBE0-D3(BJ)": [-38.0, -30.1, -24.5], "r²SCAN-D4": [-39.4, -31.3, -25.6], "ωB97M(2)": [-39.8, -31.6, -25.8], "CCSD(T)": [-40.2, -31.9, -26.1]}}}}, "simulated_growth": {"about": "Simulated every 25 °C. Growth is the metal's atoms a nm² in the last cycle, and counts from 0.15. It's unlimited, as in chemical vapour deposition, if it's over 30 or if a dose of the precursor by itself still deposits over a quarter as much after 200 to 1,900 s of it, on the shared steps, which lack any traps or routes that this cycle's add. That deposit may then still be changing, by tenfold or more. What one reactant deposits otherwise is named at about that share, and etching is a net loss of the metal. Such rates assume an endless supply of gas. Self-limited growth needn't be saturated, since the cycle may clear the residues that stop a reactant by itself. A window is where growth is self-limited, the metal's share of the deposit is within 9 at.% of the film's, the precursor doesn't go on depositing with its residues, and no foreign solid is named. One is named only if it's favoured at the end of every dose (in unlimited growth, of the precursor's), among the elements and the incomplete set of compounds, nearly all binary, that were calculated. The face also has to hold over one atom a nm² of each of its foreign elements, even if only in whole ligands, so a solid may be favoured within a window too. Of several, the one that gains most for each of its atoms is named, though another may be more stable. All four functionals put every checked deposition from a halide, a carbonyl or RuO4 too far uphill, by about half of its enthalpy's mean size, so a lack of growth, or etching, may be false even where they agree.", "doubt": "In rev-vdW-DF2 ScI3's dose is over 10,000 times its vapour pressure at 50 to 325 °C, so it would probably just condense there. The model doesn't let it, so any growth there may be false. At 175 °C in rev-vdW-DF2, where no growth is given, Sc starts to deposit within 200 more cycles, though perhaps not as the pure film. A functional was run so long at one temperature at most, so growth may start late at others too. Up to 400 °C the film is etched as ScCl3 in only some functionals (200 to 400 °C in RPBE), so that may be their error. At 200 °C that gas's vapour pressure is about 1e-9 Pa in rev-vdW-DF2, 1e-12 Pa in r²SCAN+rVV10, 1e-11 Pa in optB88-vdW and 1e4 Pa in RPBE. Near or below the simulated amounts of C*, DFT's layers rebuild the face or react, so their saturation is unsure, and a real face may go on reacting.", "rev-vdW-DF2": {"outcomes": {"50 to 75 °C": "no growth of Al3Sc, with solid ScCl3 favoured", "100 to 175 °C": "no growth of Al3Sc, with solid C favoured", "200 °C": "self-limited growth, off the film's composition, with solid C favoured", "225 to 275 °C": "self-limited growth, with solid C favoured", "300 to 375 °C": "growth, with solid C favoured; the co-reactant by itself, from the clean face, goes on depositing its own metal", "400 °C": "growth, off the film's composition, with solid C favoured; the co-reactant by itself, from the clean face, goes on depositing its own metal", "425 to 550 °C": "the cycles deposit an excess of the co-reactant's metal, off the film's composition, with solid C favoured; a dose converts or removes nearly all of the main solid within reach, so the amounts may depend on that assumed depth; the co-reactant by itself, from the clean face, goes on depositing its own metal", "575 to 650 °C": "the cycles deposit an excess of the co-reactant's metal, off the film's composition, with solid C favoured; a dose converts or removes nearly all of the main solid within reach, so the amounts may depend on that assumed depth"}, "°C": [100, 150, 200, 250, 300, 350, 400], "Sc in a cycle": [0, 0.022, 0.48, 0.95, 0.88, 0.6, 1.6], "Al in a cycle": [0, 0.066, 3.4, 4.0, 2.6, 1.8, 16], "Sc from the precursor alone": [0, 0, 0, 0, 0, 0, 0], "atoms from Al(CH3)2Cl alone, in one dose after a long exposure of the clean face": [0, 0, 0, 0, 0.64, 7.8, 30], "still_changing_in_the_last_cycle": "175 °C", "at_175_°C_where_the_cycles_give_no_growth": {"left_on_each_nm2": {"Al*": 13, "ScI3*": 2.0, "Al(CH3)*": 1.9, "Cl*": 0.92}, "Sc in a cycle, as the mean of the last 20 of 200 more": 0.19, "most_limiting_step": "Al(CH3)2I* → Al(CH3)2I(g), in the dose and purge of Al(CH3)2Cl. Its barrier on the bare face is 1.56 eV. Made ten times faster both ways, it raises the growth a few cycles later from 0.12 to 0.41, the most of 26 tried that pile up no residue. Over the last 20 of 200 more cycles the mean growth is 0.36 with that haste, and 0.19 without."}}, "r²SCAN+rVV10": {"outcomes": {"50 to 75 °C": "no growth of Al3Sc, with solid ScCl3 favoured", "100 °C": "no growth of Al3Sc, with solid Al4C3 favoured", "125 to 200 °C": "no growth of Al3Sc, with solid C favoured", "225 °C": "self-limited growth, off the film's composition, with solid C favoured", "250 to 350 °C": "growth, off the film's composition, with solid C favoured; the co-reactant by itself, from the clean face, goes on depositing its own metal", "375 to 500 °C": "the cycles deposit an excess of the co-reactant's metal, off the film's composition, with solid C favoured; the co-reactant by itself, from the clean face, goes on depositing its own metal", "525 to 650 °C": "the cycles deposit an excess of the co-reactant's metal, off the film's composition, with solid C favoured; a dose converts or removes nearly all of the main solid within reach, so the amounts may depend on that assumed depth; the co-reactant by itself, from the clean face, goes on depositing its own metal"}, "°C": [100, 150, 200, 250, 300, 350, 400], "Sc in a cycle": [0, 0, 0.14, 0.38, 0.79, 1.4, 1.6], "Al in a cycle": [0, 0.19, 0.82, 3.2, 5.0, 16, 140], "Sc from the precursor alone": [0, 0, 0, 0, 0, 0, 0], "atoms from Al(CH3)2Cl alone, in one dose after a long exposure of the clean face": [0, 0, 0, 0.27, 5.2, 84, 66], "still_changing_in_the_last_cycle": "150 to 175 °C", "at_200_°C_where_the_cycles_give_no_growth": {"left_on_each_nm2": {"Al*": 14, "Al(CH3)*": 2.4, "ScI3*": 1.8, "CH2*": 0.87}, "most_limiting_step": "Al(CH3)2I* → Al(CH3)2I(g), in the dose and purge of Al(CH3)2Cl. Its barrier on the bare face is 1.60 eV. Made ten times faster both ways, it raises the growth a few cycles later from 0.14 to 0.33, the most of 26 tried that pile up no residue. Over the last 20 of 200 more cycles the mean growth is 0.33 with that haste, and 0.14 without."}}, "optB88-vdW": {"outcomes": {"50 to 75 °C": "no growth of Al3Sc, with solid ScCl3 favoured", "100 to 125 °C": "no growth of Al3Sc, with solid Al4C3 favoured", "150 to 250 °C": "no growth of Al3Sc, with solid C favoured", "275 °C": "no growth of Al3Sc, with solid Sc4C3 favoured", "300 °C": "no growth of Al3Sc, with solid Sc4C3 favoured; the co-reactant by itself, from the clean face, goes on depositing its own metal", "325 to 350 °C": "no growth of Al3Sc, with solid C favoured; the co-reactant by itself, from the clean face, goes on depositing its own metal", "375 °C": "growth, with solid C favoured; the co-reactant by itself, from the clean face, goes on depositing its own metal", "400 °C": "growth, off the film's composition, with solid C favoured; a dose converts or removes nearly all of the main solid within reach, so the amounts may depend on that assumed depth; the co-reactant by itself, from the clean face, goes on depositing its own metal", "425 to 550 °C": "the cycles deposit an excess of the co-reactant's metal, off the film's composition, with solid C favoured; a dose converts or removes nearly all of the main solid within reach, so the amounts may depend on that assumed depth; the co-reactant by itself, from the clean face, goes on depositing its own metal", "575 to 650 °C": "the cycles deposit an excess of the co-reactant's metal, off the film's composition, with solid C favoured; a dose converts or removes nearly all of the main solid within reach, so the amounts may depend on that assumed depth"}, "°C": [100, 150, 200, 250, 300, 350, 400], "Sc in a cycle": [0, 0.0088, 0.14, 0.035, 0, 0.032, 1.4], "Al in a cycle": [0, 0.026, 0.43, 0.1, -0.014, 0.096, 11], "Sc from the precursor alone": [0, 0, 0, 0, 0, 0, 0], "atoms from Al(CH3)2Cl alone, in one dose after a long exposure of the clean face": [0, 0, 0, 0.02, 0.67, 6.6, 23], "still_changing_in_the_last_cycle": "275 to 300 °C", "at_350_°C_where_the_cycles_give_no_growth": {"left_on_each_nm2": {"C2*": 5.7, "Al*": 3.1, "C*": 1.8, "ScCl3*": 0.91}, "most_limiting_step": "CH2CH* + H* → C2H4*, in the dose and purge of H2. Its barrier on the bare face is 0.85 eV. Made ten times faster both ways, it raises the growth a few cycles later from 0.032 to 0.14, the most of 33 tried that pile up no residue. Over the last 20 of 200 more cycles the mean growth is 0.14 with that haste, and 0.032 without."}}, "RPBE": {"outcomes": {"50 to 75 °C": "no growth of Al3Sc", "100 °C": "no growth of Al3Sc, with solid ScCl3 favoured", "125 °C": "no growth of Al3Sc", "150 °C": "no growth of Al3Sc, with solid Sc4C3 favoured", "175 °C": "no growth of Al3Sc, with solid C favoured", "200 °C": "etching, with solid C favoured", "225 °C": "etching", "250 to 650 °C": "etching; a dose converts or removes nearly all of the main solid within reach, so the amounts may depend on that assumed depth"}, "°C": [100, 150, 200, 250, 300, 350, 400], "Sc in a cycle": [0, 0, -0.61, -3.8, -3.8, -3.8, -3.8], "Al in a cycle": [0, 0.007, -1.8, -11, -11, -11, -11], "Sc from the precursor alone": [0, 0, 0, 0, 0, 0, 0], "at_175_°C_where_the_cycles_give_no_growth": {"left_on_each_nm2": {"CH2*": 1.8, "C2H2*": 0.53, "C*": 0.49, "ScCl3*": 0.45}}}, "rev-vdW-DF2, if every adsorbate crowds every other": {"50 to 175 °C": "no growth of Al3Sc", "200 to 250 °C": "no growth of Al3Sc, with solid C favoured", "275 to 475 °C": "etching, with solid C favoured", "500 to 650 °C": "etching, with solid C favoured; a dose converts or removes nearly all of the main solid within reach, so the amounts may depend on that assumed depth"}, "rev-vdW-DF2, if a metal atom can join or leave the film with one halogen, as at a kink": {"50 °C": "no growth of Al3Sc, with solid ScCl3 favoured", "75 °C": "no growth of Al3Sc, with solid Al4C3 favoured", "100 to 150 °C": "no growth of Al3Sc, with solid C favoured", "175 °C": "self-limited growth, with solid C favoured", "200 °C": "self-limited growth, off the film's composition, with solid C favoured", "225 to 275 °C": "self-limited growth, with solid C favoured", "300 to 375 °C": "growth, with solid C favoured; the co-reactant by itself, from the clean face, goes on depositing its own metal", "400 °C": "growth, off the film's composition, with solid C favoured; the co-reactant by itself, from the clean face, goes on depositing its own metal", "425 to 550 °C": "the cycles deposit an excess of the co-reactant's metal, off the film's composition, with solid C favoured; a dose converts or removes nearly all of the main solid within reach, so the amounts may depend on that assumed depth; the co-reactant by itself, from the clean face, goes on depositing its own metal", "575 to 650 °C": "the cycles deposit an excess of the co-reactant's metal, off the film's composition, with solid C favoured; a dose converts or removes nearly all of the main solid within reach, so the amounts may depend on that assumed depth"}}, "one_simulated_cycle": {"about": "Cycle 100 of rev-vdW-DF2's simulation at 250 °C, on each nm². Only the largest amounts are given.", "doses": [{"dose": "ScI3", "gases_given_off_less_taken_up": {"[ScI3]2(g)": -0.51, "ScI3(g)": 0.064}, "left_after_its_purge": {"Al*": 14, "C2*": 3.4, "ScI3*": 0.95, "C*": 0.92}, "change_in_solids": {"Al(s)": -0.062}}, {"dose": "Al(CH3)2Cl", "gases_given_off_less_taken_up": {"Al(CH3)2Cl(g)": -36000, "Al(CH3)Cl2(g)": 21000, "Al(CH3)3(g)": 21000, "[Al(CH3)2Cl]2(g)": -3300, "CH4(g)": 9.2, "H2(g)": 3.4, "AlH(CH3)2(g)": 3.2}, "left_after_its_purge": {"Al*": 14, "C2*": 6.6, "Al(CH3)*": 2.6, "C*": 0.54}, "change_in_solids": {"Al(s)": -1.3, "Al3Sc(s)": 0.94}}, {"dose": "H2", "gases_given_off_less_taken_up": {"H2(g)": -4.9, "C2H4(g)": 4.0, "Al(CH3)3(g)": 0.14, "C2H2(g)": 0.075, "CH4(g)": 0.018, "Al(CH3)2Cl(g)": 0.01}, "left_after_its_purge": {"Al*": 14, "C2*": 3.2, "C*": 1.3}, "change_in_solids": {"Al(s)": 2.4}}]}, "simulated_window_up_to_400_°C": {"rev-vdW-DF2": "none", "r²SCAN+rVV10": "none", "optB88-vdW": "none", "RPBE": "none", "agreement": "No functional has one.", "rev-vdW-DF2, if every adsorbate crowds every other": "none", "rev-vdW-DF2, if a metal atom can join or leave the film with one halogen, as at a kink": "none", "self-limited growth, without the window's other conditions": {"rev-vdW-DF2": "200 to 275 °C", "r²SCAN+rVV10": "225 °C", "optB88-vdW": "none", "RPBE": "none"}}}